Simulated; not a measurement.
{"material": "R-3m Y₂C(0001) on P4/mmm CoPt(001)", "family": "joints between two conductors", "design": {"substrate": "CoPt", "film": "Y2C", "fit": 1}, "method": "One abrupt interface between two stoichiometric slabs in vacuum, at 0 K, with the film strained to the substrate. Indices are on the axes of each space group's standard setting. Each crystal was relaxed beforehand in r²SCAN+rVV10 in VASP. The learned potential PET-MAD ranked its faces and endings, and with D3 chose the arrangement, and but for magnetic metals and some other magnets set the film's thinning and inner displacements and each slab's far face, which DFT holds as they are. r²SCAN+rVV10 in our DFT code (PAW, 480 eV, dipole correction) relaxed up to 6 Å on each side of the interface, and the same atoms of each slab alone, for up to three pairs of endings. The values are those of the pair with the highest work of separation less the cost of its two cuts, which is the potential's less what the bare slabs gain in DFT.", "check_against_measurements": {"summary": "The works were compared with published values for 30 pairs. The 6 pairs of solid elements, whose values rest on estimated surface energies, were 0.27 J/m² off (root mean square), but the 24 of a metal on a carbide, nitride or boride, mostly measured as liquid drops and then raised by 28% (the median by which the solid metals' calculated surface energies exceed their liquids' measured surface tensions), were 1.3 J/m² too high on average, and their differences hardly beat predicting none (1.15 against 1.26 J/m²). The work functions of 41 faces, nearly all of elements, were 0.31 eV off, and 0.11 eV too low on average. Works between other compounds, and the distance, are unchecked. About a fifth of the library was added after this comparison: most of its magnets, ordered alloys and semimetals, every crystal of over 24 atoms, and those with Pr, Nd or a noble gas.", "properties": {"work of separation": {"bar": "missed, with an error in a change of 1.18 J/m², against a bar of 0.45 and 1.44 for predicting no change", "least_change_taken_as_resolved": "1.45 J/m²"}, "contact potential": {"bar": "missed, with an error in a change of 0.41 eV, against a bar of 0.30 and 0.82 for predicting no change", "least_change_taken_as_resolved": "0.45 eV"}}}, "warnings": ["Nothing tests how far the two crystals would react in time, or whether this interface could be grown. Other faces, endings or oxygen contents can give very different values."], "substrate": {"formula": "CoPt", "space_group": "P4/mmm", "lattice_lengths_A": [2.672, 2.672, 3.711], "face": "(001)", "cells_in_the_ending": 1, "outer_planes_before_relaxing": "Pt, Co at 1.9 Å", "on_the_relaxed_bare_face": "each element's outermost atom lies at a depth of 0.0 Å for Pt and 1.8 Å for Co", "bare_work_function_eV": 5.23}, "film": {"formula": "Y2C", "space_group": "R-3m", "lattice_lengths_A": [3.61, 3.61, 18.305], "face": "(0001)", "cells_in_the_ending": 1, "outer_planes_before_relaxing": "Y, C at 1.3 Å, Y at 2.7 Å", "on_the_relaxed_bare_face": "each element's outermost atom lies at a depth of 0.0 Å for Y and 1.1 Å for C", "note": "The lattice lengths are the unstrained crystal's, and the bare levels the strained film's.", "bare_work_function_eV": 3.92}, "fit": "3 cells of Y₂C(0001) on 5 of CoPt(001), with [1-210] along [110], in 35.7 Å² and 58 atoms; the film is strained by +4.7% and +0.7% in the plane and −1.7% along its normal", "values": {"work_of_separation_J_per_m2": 4.1, "shortest_distance_across_A": 2.7, "contact_potential_eV": -1.32}, "standard_errors": {}, "definitions": {"work_of_separation_J_per_m2": "The energy to part the interface into two relaxed slabs, with the film still strained.", "shortest_distance_across_A": "The shortest distance between an atom of the substrate and one of the film.", "contact_potential_eV": "The film's work function less the substrate's, on the bare faces that join."}, "search": ["the learned potential PET-MAD, with D3's dispersion, relaxed 32 placings of 2 pairs of endings, and has a work of separation of 4.24 J/m² for this one", "CoPt ends, before relaxing and in one cell of its face, in Pt, Co at 1.9 Å", "Y₂C ends, before relaxing and in one cell of its face, in Y, C at 1.3 Å, Y at 2.7 Å", "the potential has no spin, and was given Ni in place of Co", "in the search, ferromagnetic CoPt kept its bulk's structure throughout"], "other_endings": ["in the same DFT with CoPt ending in Co, Pt at 1.9 Å, which ranks 1.00 J/m² behind: contact potential −0.58 eV and work of separation 3.17 J/m², with a bare work function of 4.49 eV for CoPt and Y–Co nearest across (its joined cell's furthest atom, of Co, moved 0.14 Å)"], "bonding": "shortest distance across 2.70 Å (Y–Pt, the film's atom first); contacts within 1.17 times their covalent radii and 0.7 Å of both atoms' shortest: Y–Pt 28.0 per nm² at 2.70–3.39 Å", "structure": {"cell_A": [[2.672, 2.672, 0.0], [-8.016, 5.344, 0.0], [0.0, 0.0, 38.4]], "symbols": "Co Pt Co Pt Co Pt Co Pt Co Pt Co Pt Co Pt Co Pt Co Pt Co Pt Co Pt Co Pt Co Pt Co Pt Co Pt Co Pt Co Pt Co Pt Co Pt Co Pt Y C Y Y C Y Y C Y Y C Y Y C Y Y C Y", "substrate_atoms": 40, "positions_from_the_learned_potential_A": [[-5.34, 5.34, 7.12], [-4.01, 6.68, 8.98], [-5.34, 5.34, 10.83], [-4.01, 6.68, 12.69], [-5.34, 5.34, 14.54], [-4.01, 6.68, 16.4], [-5.34, 5.34, 18.26], [-4.01, 6.68, 20.11], [-2.67, 2.67, 7.12], [-1.34, 4.01, 8.98], [-2.67, 2.67, 10.83], [-1.34, 4.01, 12.69], [-2.67, 2.67, 14.54], [-1.34, 4.01, 16.4], [-2.67, 2.67, 18.26], [-1.34, 4.01, 20.11], [-2.67, 5.34, 7.12], [-4.01, 4.01, 8.98], [-2.67, 5.34, 10.83], [-4.01, 4.01, 12.69], [-2.67, 5.34, 14.54], [-4.01, 4.01, 16.4], [-2.67, 5.34, 18.26], [-4.01, 4.01, 20.11], [0.0, 0.0, 7.12], [1.34, 1.34, 8.98], [0.0, 0.0, 10.83], [1.34, 1.34, 12.69], [0.0, 0.0, 14.54], [1.34, 1.34, 16.4], [0.0, 0.0, 18.26], [1.34, 1.34, 20.11], [0.0, 2.67, 7.12], [-1.34, 1.34, 8.98], [0.0, 2.67, 10.83], [-1.34, 1.34, 12.69], [0.0, 2.67, 14.54], [-1.34, 1.34, 16.4], [0.0, 2.67, 18.26], [-1.34, 1.34, 20.11], [-3.89, 5.59, 31.28], [-5.97, 5.0, 30.03], [-5.38, 7.08, 28.66], [-6.05, 5.02, 25.23], [-5.46, 7.07, 24.04], [-3.96, 5.62, 22.57], [-3.0, 2.03, 31.28], [-2.41, 4.11, 30.03], [-4.49, 3.52, 28.66], [-2.43, 4.17, 25.2], [-4.52, 3.56, 24.02], [-2.96, 2.22, 22.48], [0.56, 1.14, 31.28], [1.15, 3.22, 30.03], [-0.92, 2.63, 28.66], [1.08, 3.27, 25.21], [-0.95, 2.67, 24.02], [0.4, 1.12, 22.58]], "relaxed_positions_A": [[-5.34, 5.34, 7.12], [-4.01, 6.68, 8.98], [-5.34, 5.34, 10.83], [-4.01, 6.68, 12.69], [-5.34, 5.34, 14.54], [-4.0, 6.67, 16.38], [-5.27, 5.26, 18.2], [-4.04, 6.71, 19.91], [-2.67, 2.67, 7.12], [-1.34, 4.01, 8.98], [-2.67, 2.67, 10.83], [-1.34, 4.01, 12.69], [-2.67, 2.67, 14.54], [-1.35, 4.01, 16.41], [-2.68, 2.65, 18.33], [-1.37, 3.99, 20.18], [-2.67, 5.34, 7.12], [-4.01, 4.01, 8.98], [-2.67, 5.34, 10.83], [-4.01, 4.01, 12.69], [-2.67, 5.34, 14.54], [-4.0, 3.99, 16.39], [-2.66, 5.3, 18.29], [-4.05, 4.01, 20.16], [0.0, 0.0, 7.12], [1.34, 1.34, 8.98], [0.0, 0.0, 10.83], [1.34, 1.34, 12.69], [0.0, 0.0, 14.54], [1.33, 1.34, 16.38], [-0.05, 0.05, 18.15], [1.35, 1.32, 19.79], [0.0, 2.67, 7.12], [-1.34, 1.34, 8.98], [0.0, 2.67, 10.83], [-1.34, 1.34, 12.69], [0.0, 2.67, 14.54], [-1.36, 1.35, 16.38], [-0.08, 2.73, 18.27], [-1.31, 1.28, 20.13], [-3.44, 5.84, 31.16], [-5.52, 5.25, 29.91], [-4.92, 7.33, 28.54], [-5.6, 5.36, 25.07], [-4.99, 7.41, 23.83], [-3.43, 5.89, 22.45], [-2.55, 2.28, 31.16], [-1.96, 4.36, 29.91], [-4.03, 3.77, 28.54], [-2.0, 4.46, 25.14], [-4.08, 3.86, 23.94], [-2.61, 2.43, 22.44], [1.01, 1.39, 31.16], [1.61, 3.47, 29.91], [-0.47, 2.88, 28.54], [1.54, 3.56, 25.11], [-0.53, 2.97, 23.94], [0.88, 1.53, 22.44]], "largest_force_eV_per_A": 0.05}, "run_times": ["structure search with the learned potential PET-MAD and D3 (58 atoms): 93 s on 16 vCPUs (AMD EPYC).", "r²SCAN+rVV10 relaxation of a slab in our DFT code, 2 runs (58 atoms): 3,588 to 5,338 s each on 16 vCPUs (AMD EPYC, Intel Xeon).", "r²SCAN+rVV10 single point of a slab in our DFT code, 4 runs (40 to 58 atoms): 159 to 1,451 s each on 16 vCPUs (AMD EPYC, Intel Xeon).", "r²SCAN+rVV10 relaxation of a slab in our DFT code, 3 runs (40 to 58 atoms): 98 to 1,166 s each on 16 vCPUs (AMD EPYC).", "r²SCAN+rVV10 relaxation of a slab in our DFT code (18 atoms): 44 s on 16 vCPUs (AMD EPYC).", "r²SCAN+rVV10 single point of a slab in our DFT code (18 atoms): 23 s on 16 vCPUs (AMD EPYC)."]}